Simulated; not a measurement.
{"formula": "Hf2Rh2SbAs", "space_group": "Pm", "property": "relaxed structure and formation energy", "method": {"name": "r²SCAN", "program": "dft", "known_error": "On compounds other than oxides and halides in our tests, it missed measured formation enthalpies by 0.06 eV per atom and volumes by 1.6% on average. Its competing phases and elements may have used any of our builds. Put on one zero, their energies agreed within 0.13 meV per atom in nine of ten, but about one magnetic run in fifty ended in another state."}, "notes": ["A learned potential took the relaxation's first steps, and DFT finished it. No distortion of lower symmetry was looked for, except any that an order of spins or orbitals brings, so the crystal may be unstable against one.", "The values with spin–orbit coupling rest on a further run, with no atom moved. All the others leave it out.", "The hull is built from a list of measured and predicted phases of these elements, in the same method. Most of those were relaxed by a learned potential and then loosely by DFT, which in a few left the potential's cell as it was.", "In our tests the cohesive energies of 22 transition metals missed by 0.4 eV per atom on average, and a compound carries its elements' errors in proportion.", "A label such as Hf1 counts that element's sites, in the structure's order.", "Our list of phases has no other structure of this formula, so none was compared."], "caution": "Some of these results are doubtful; see the notes after them.", "values": {"formation_energy_eV_per_atom": -1.048, "energy_above_hull_meV_per_atom": 17, "cohesive_energy_eV_per_atom": 5.88, "band_gap_eV": 1.08, "gap_is_direct": true, "least_direct_gap_eV": 1.08, "density_g_per_cm3": 10.79, "volume_Å3_per_atom": 19.48, "magnetic_order": "none", "formation_energy_with_spin_orbit_eV_per_atom": -1.045, "band_gap_with_spin_orbit_eV": 1.07, "least_direct_gap_with_spin_orbit_eV": 1.07, "dimensions_of_bonding": 3, "is_polar": true, "nearest_neighbours_Å": {"Hf–Rh": 2.59, "Rh–As": 2.61, "Rh–Sb": 2.67}, "neighbours": {"Hf1": "4 Rh (2 at 2.61 and 2 at 2.65 Å), 5 As (1 at 3.02, 2 at 3.06 and 2 at 3.08 Å) and 1 Sb at 3.12 Å", "Hf2 and Hf8": "4 Rh at 2.64 to 2.72 Å, 2 As at 3.04 to 3.11 Å and 4 Sb at 3.07 to 3.13 Å", "Hf3 and Hf5": "4 Rh at 2.63 to 2.78 Å, 3 As at 3.02 to 3.05 Å and 3 Sb at 3.11 to 3.15 Å", "Hf4 and Hf6": "4 Rh at 2.59 to 2.73 Å, 2 Sb at 3.06 to 3.10 Å and 4 As at 3.05 to 3.09 Å", "Hf7": "4 Rh (2 at 2.67 and 2 at 2.70 Å), 1 As at 3.03 Å and 5 Sb (2 at 3.08, 2 at 3.09 and 1 at 3.15 Å)", "Rh1, Rh4 and Rh6": "4 Hf at 2.59 to 2.67 Å, 3 As at 2.62 to 2.67 Å and 1 Sb at 2.70 to 2.72 Å", "Rh2": "4 Sb (3 at 2.67 and 1 at 2.68 Å) and 4 Hf (2 at 2.70, 1 at 2.72 and 1 at 2.75 Å)", "Rh3, Rh7 and Rh8": "4 Hf at 2.63 to 2.73 Å, 2 As at 2.61 to 2.66 Å and 2 Sb at 2.69 to 2.70 Å", "Rh5": "1 As at 2.64 Å, 4 Hf (1 at 2.66, 2 at 2.67 and 1 at 2.78 Å) and 3 Sb (2 at 2.68 and 1 at 2.69 Å)", "Sb1, Sb2, Sb3 and Sb4": "4 Rh at 2.67 to 2.72 Å and 6 Hf at 3.06 to 3.15 Å", "As1, As2, As3 and As4": "4 Rh at 2.61 to 2.67 Å and 6 Hf at 3.02 to 3.11 Å"}, "lowest_mixture_of_other_formulas": [{"formula": "HfRhAs", "space_group": "F-43m", "share_of_atoms": 0.5, "formation_energy_eV_per_atom": -1.073, "structure_is_from": "Alexandria"}, {"formula": "HfRhSb", "space_group": "F-43m", "share_of_atoms": 0.5, "formation_energy_eV_per_atom": -1.057}], "energy_above_that_mixture_meV_per_atom": 17}, "structure": {"cell": {"a": 10.668, "b": 4.356, "c": 10.671, "beta": 109.49}, "sites": [["Hf", "1a", 0, 0, 0], ["Hf", "1a", 0.2431, 0, 0.7516], ["Hf", "1a", 0.4938, 0, 0.4886], ["Hf", "1a", 0.7483, 0, 0.247], ["Hf", "1b", 0.1208, 0.5, 0.3655], ["Hf", "1b", 0.3688, 0.5, 0.1232], ["Hf", "1b", 0.6267, 0.5, 0.8769], ["Hf", "1b", 0.869, 0.5, 0.6212], ["Rh", "1a", 0.2441, 0, 0.9992], ["Rh", "1a", 0.4968, 0, 0.7473], ["Rh", "1a", 0.7417, 0, 0.4922], ["Rh", "1a", 0.9974, 0, 0.2436], ["Rh", "1b", 0.1198, 0.5, 0.6255], ["Rh", "1b", 0.3693, 0.5, 0.3664], ["Rh", "1b", 0.6256, 0.5, 0.1268], ["Rh", "1b", 0.877, 0.5, 0.8765], ["Sb", "1a", 0.4968, 0, 0.9988], ["Sb", "1a", 0.7471, 0, 0.747], ["Sb", "1a", 0.9963, 0, 0.4962], ["Sb", "1b", 0.3708, 0.5, 0.6214], ["As", "1a", 0.2454, 0, 0.2452], ["As", "1b", 0.1211, 0.5, 0.8738], ["As", "1b", 0.6204, 0.5, 0.3701], ["As", "1b", 0.8731, 0.5, 0.1223]], "relaxed_in": "r²SCAN", "before_relaxation": {"source": "a calculated one from the Open Quantum Materials Database", "space_group": "Pm", "cell": {"a": 10.71, "b": 4.371, "c": 10.714, "beta": 109.49}, "sites": [["Hf", "1a", 0, 0, 0], ["Hf", "1a", 0.2433, 0, 0.7513], ["Hf", "1a", 0.4947, 0, 0.4888], ["Hf", "1a", 0.7482, 0, 0.2468], ["Hf", "1b", 0.1212, 0.5, 0.3649], ["Hf", "1b", 0.3686, 0.5, 0.1231], ["Hf", "1b", 0.6267, 0.5, 0.8769], ["Hf", "1b", 0.87, 0.5, 0.6216], ["Rh", "1a", 0.2438, 0, 0.9991], ["Rh", "1a", 0.4972, 0, 0.7471], ["Rh", "1a", 0.7426, 0, 0.4925], ["Rh", "1a", 0.9974, 0, 0.2433], ["Rh", "1b", 0.1204, 0.5, 0.6251], ["Rh", "1b", 0.3702, 0.5, 0.3664], ["Rh", "1b", 0.6252, 0.5, 0.1268], ["Rh", "1b", 0.8772, 0.5, 0.8767], ["Sb", "1a", 0.4964, 0, 0.9985], ["Sb", "1a", 0.7475, 0, 0.7471], ["Sb", "1a", 0.9968, 0, 0.4957], ["Sb", "1b", 0.3712, 0.5, 0.6211], ["As", "1a", 0.2459, 0, 0.2455], ["As", "1b", 0.1213, 0.5, 0.8734], ["As", "1b", 0.6212, 0.5, 0.3705], ["As", "1b", 0.8727, 0.5, 0.1222]]}}, "notes_on_the_results": {"notes": ["Through its 1 to 5 As, each Hf shares faces with 0 to 2 Rh, edges with 0 to 8 Hf and 0 to 4 Rh, and corners with 5 to 12 Hf (Hf–As–Hf 90 to 180°) and 4 to 10 Rh. Through their 1 to 3 As, Rh1 and Rh3 to Rh8 each share a face with 0 to 1 Hf, edges with 0 to 3 Hf, and corners with 6 to 9 Hf and 3 to 9 Rh (Rh–As–Rh 108 to 111°). That count leaves out Sb.", "The formation energy is relative to hcp Hf, fcc Rh, rhombohedral Sb and black As (not its usual form).", "No moments survive from a start with parallel spins.", "The band gap is direct, at Γ.", "Without spin–orbit coupling, a narrow gap in r²SCAN of a compound of Sb, Te, Hg or Tl can be too wide as well as too narrow."]}, "run_times": {"relaxation_and_ground_state": ["The learned potential PET-MAD, first guess at the structure, which DFT may not use (24 atoms): 17 s on 4 vCPUs (AMD EPYC).", "r²SCAN single point, 2 runs (24 atoms): 33 s (84 k-points) and 37 s (24 k-points, spin-polarised) on 16 vCPUs (AMD EPYC).", "r²SCAN single point (24 atoms, 16 k-points): 27 s on 4 vCPUs (AMD EPYC).", "r²SCAN relaxation (24 atoms, 24 k-points, 4 steps): 24 s on 16 vCPUs (AMD EPYC).", "r²SCAN single point with band energies (24 atoms, 24 k-points, bands at 57 k-points): 42 s on 16 vCPUs (AMD EPYC).", "r²SCAN single point with band energies (24 atoms, 24 k-points, bands at 5 k-points): 50 s on 4 vCPUs (AMD EPYC).", "r²SCAN+SOC single point with band energies (24 atoms, 16 k-points, bands at 13 k-points): 64 s on 16 vCPUs (AMD EPYC).", "Together these used 60 vCPU-minutes."]}}